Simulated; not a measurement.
{"formula": "ZrTi2Ga4", "space_group": "I4/mmm", "property": "relaxed structure and formation energy", "method": {"name": "r²SCAN", "program": "dft", "known_error": "On alloys and other crystals with few anions or none in our tests, it missed measured formation enthalpies by 0.05 eV per atom and volumes by 1.5% on average."}, "notes": ["A learned potential took the relaxation's first steps, and DFT finished it. No distortion of lower symmetry was looked for, except any that an order of spins or orbitals brings, so the crystal may be unstable against one.", "The hull is built from a list of measured and predicted phases of these elements, in the same method. Most of those were relaxed by a learned potential and then loosely by DFT, which in a few left the potential's cell as it was.", "In our tests the cohesive energies of 22 transition metals missed by 0.4 eV per atom on average, and a compound carries its elements' errors in proportion.", "The states at the Fermi level are averaged over about 0.1 eV.", "The formation energy is relative to ω-Zr (lower in r²SCAN than its usual form), ω-Ti (lower in r²SCAN than its usual form) and α-Ga.", "Our list of phases has no other structure of this formula, so none was compared."], "values": {"formation_energy_eV_per_atom": -0.584, "energy_above_hull_meV_per_atom": 0, "cohesive_energy_eV_per_atom": 4.36, "band_gap_eV": 0.0, "states_at_fermi_level_per_eV_per_atom": 0.62, "unenhanced_sommerfeld_coefficient_mJ_per_K2_per_mol_of_atoms": 1.45, "density_g_per_cm3": 6.68, "volume_Å3_per_atom": 16.54, "magnetic_order": "none", "dimensions_of_bonding": 3, "is_polar": false, "nearest_neighbours_Å": {"Ga–Ga": 2.55, "Ti–Ti": 2.72, "Zr–Ga": 2.81}, "neighbours": {"Zr": "12 Ga (4 at 2.81 and 8 at 3.26 Å) and 8 Ti at 3.53 Å", "Ti": "2 Ti at 2.72 Å, 8 Ga at 2.72 Å and 4 Zr at 3.53 Å", "Ga": "4 Ga (2 at 2.55 and 2 at 2.91 Å), 4 Ti at 2.72 Å and 3 Zr (1 at 2.81 and 2 at 3.26 Å)"}, "lowest_mixture_of_other_formulas": [{"formula": "TiGa", "space_group": "P4/mmm", "share_of_atoms": 0.381, "formation_energy_eV_per_atom": -0.527, "structure_is_from": "the Materials Project"}, {"formula": "Zr3Ga5", "space_group": "Cmcm", "share_of_atoms": 0.381, "formation_energy_eV_per_atom": -0.673, "structure_is_from": "the Materials Project"}, {"formula": "Ti2Ga3", "space_group": "P4/m", "share_of_atoms": 0.238, "formation_energy_eV_per_atom": -0.507, "structure_is_from": "the Materials Project"}], "energy_above_that_mixture_meV_per_atom": -6}, "structure": {"cell": {"a": 6.52, "c": 5.448}, "sites": [["Zr", "2a", 0, 0, 0], ["Ti", "4d", 0, 0.5, 0.25], ["Ga", "8h", 0.3048, 0.3048, 0]], "relaxed_in": "r²SCAN", "before_relaxation": {"source": "a calculated one from the Materials Project", "space_group": "I4/mmm", "cell": {"a": 6.524, "c": 5.443}, "sites": [["Zr", "2a", 0, 0, 0], ["Ti", "4d", 0, 0.5, 0.25], ["Ga", "8h", 0.3047, 0.3047, 0]]}}, "notes_on_the_results": {"notes": ["The relaxed crystal is itself among the listed phases, one from the Materials Project, and the Materials Project or the COD lists a sample in its space group.", "No lower state came from starting with parallel or opposed spins."]}, "run_times": {"relaxation_and_ground_state": ["The learned potential PET-MAD, first guess at the structure, which DFT may not use (7 atoms): 11 s on 4 vCPUs (AMD EPYC).", "r²SCAN single point, 12 runs: from 4 s (7 atoms, 288 k-points, light settings) to 1.9 min (7 atoms, 7×7×7 k-mesh, spin-polarised, light settings) on 4 vCPUs, summing to 8.3 min.", "r²SCAN single point (14 atoms, 180 k-points, spin-polarised, light settings): 13 s on one H100 GPU.", "r²SCAN relaxation (7 atoms, 7×7×7 k-mesh, spin-polarised, 4 steps): 20 s on 16 vCPUs (AMD EPYC).", "r²SCAN relaxation (7 atoms, 7×7×7 k-mesh, spin-polarised, 4 steps): 55 s on 4 vCPUs (AMD EPYC 9R45).", "r²SCAN single point with band energies (7 atoms, 360 k-points, bands at 163 k-points): 32 s on 4 vCPUs (Intel Xeon Platinum 8175M).", "Together these used 45 vCPU-minutes and 13 s of an H100."]}}